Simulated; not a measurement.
{"subject": "InGaZnO₄ with Sr on 11.1% of the Zn sites (1.4×10²¹ cm⁻³)", "series": ["Dopants on 11.1% of the Zn sites of InGaZnO₄ (1.4×10²¹ cm⁻³)", "Sr on Zn in InGaZnO₄"], "host": {"name": "InGaZnO₄", "space_group": "R3m", "conventional_vectors_ang": {"a": [-1.655, 2.867, 0.0], "b": [3.311, 0.0, 0.0], "c": [0.0, 0.0, -25.765]}, "about": "Its lattice was relaxed beforehand in our DFT code, with r²SCAN. It's a crystal with its Ga and Zn in separate layers. Real IGZO has those mixed, and in transistors is mostly amorphous.", "conduction_edge_at": "Γ", "valence_edge_at": "0.33 of the way from Γ to Z"}, "cell": {"about": "One neutral dopant in a periodic cell with the undoped lattice, so the dopants form an ordered array, all of them substitutional, with no pairs, clusters or compensating defects. It doesn't show whether so much can be dissolved, or how much of it would be active in a real sample. In particular, one neutral dopant can't form a negative DX centre by taking another's electron.", "formula": "Zn8In9Ga9O36Sr", "nearest_dopants_apart_ang": 9.9, "vectors_ang": [[-4.966, 8.601, 0.0], [9.932, 0.0, 0.0], [4.966, -0.956, -8.588]]}, "structure": {"method": "r²SCAN in VASP 6.6.1 (our patched build), on a k-mesh of 3×3×3, through Γ, with our own optimiser. PBEsol first relaxed 6 starts with no symmetry in a cell of 63 atoms: the dopant on its site, with its neighbours moved out or in, with a bond broken in either of two ways, and shaken. r²SCAN then relaxed the lowest few there, each with the symmetry that it nearly had, and the best once more with no symmetry and a bond stretched. A form with less symmetry is taken only if it's lower by about 0.03 eV. In r²SCAN, a dopant whose valence differs from the replaced atom's began with a moment, and unless one is given lost it, or was lower without it. A hybrid's own relaxation, which wasn't run, might trap a carrier that this leaves free.", "site": "Zn site, beside 4 O", "point_group": "m", "dopant's_move_ang": 0.09, "bonds_ang": ["O 2.248", "O 2.309", "O 2.315", "O 2.315"], "the_replaced_atom's_bonds_ang": ["O 1.969", "O 1.993", "O 1.993", "O 1.993"], "atoms_near_the_dopant_ang": ["Sr 0.000 0.000 0.000", "O 0.000 0.040 -2.248", "O 0.000 2.199 0.706", "O -1.929 -1.044 0.740", "O 1.929 -1.044 0.740", "O 0.000 0.042 2.527", "Ga -1.690 -0.934 2.632", "Ga 1.690 -0.934 2.632", "Ga 0.000 1.999 2.629", "Zn 1.698 -2.861 0.045", "Zn -1.698 -2.861 0.045", "Zn 3.367 0.057 0.028", "Zn -3.367 0.057 0.028", "Zn -1.674 2.963 0.066", "Zn 1.674 2.963 0.066", "In 0.000 1.995 -3.052", "In -1.667 -0.905 -3.144", "In 1.667 -0.905 -3.144", "O 1.656 -2.770 -1.912", "O -1.656 -2.770 -1.912", "O 0.000 -3.738 0.623", "O 3.278 0.051 -1.925", "O -3.278 0.051 -1.925", "O -1.650 2.910 -1.895", "O 1.650 2.910 -1.895", "O 3.304 1.947 0.635", "O -3.304 1.947 0.635"], "notes": ["This cell's shape keeps only a mirror of the crystal's symmetry."]}, "lattice_strain": {"method": "r²SCAN in VASP 6.6.1 (our patched build): the doped cell's stress, less the undoped cell's and corrected for the plane waves' cutoff and the forces left on its atoms, over the host's stiffness. This is the strain that would free the cell, to first order, averaged over the dopant's orientations. It includes the free carriers' own effect. The bands below are at the undoped lattice, and the gap's further change is the undoped host's under this strain, in r²SCAN.", "known_error": "Against measured lattices, for 17 dopants in Si, Ge, diamond, GaAs, GaSb and two oxides, the median error in the strain over the dopants' density was 0.25 Å³, or 9%, with every sign right, which passed our check. In those oxides, Nb's in SrTiO₃ was 1% too large, and Sn's in In₂O₃ 37% too small. It has no layered host.", "mean_linear_strain_percent": 0.634, "by_axis_percent": {"across c": 0.375, "along c": 1.152}, "linear_strain_over_the_dopants'_density_ang3": 4.65, "gap's_further_change_eV": -0.086}, "bands": {"method": "Each method is a self-consistent run in VASP 6.6.1 (our patched build) on the structure above, with a Gaussian smearing of 0.08 eV and no spin–orbit coupling. Our own script unfolds its orbitals by projecting them on the host's Bloch states. A doped cell's band edge is where most of the weight of the host's edge state has gone, so the dopant's own states may lie in the gap beyond it. Where the dopant splits degenerate states, an edge or valley is the mean of those that fold onto one k-point of the cell. Changes are from the same cell with no dopant, and an edge's own shift is against the mean potential at the cores of the host's atoms beyond the dopant's neighbours. A share on an atom is that of the weight within all the atoms' spheres. Carriers count as free where over half of their orbital (or 35%, if that gives a whole number of them) lies on the host's few states nearest the edge, or nearly all on its nearest dozen, and the edge itself holds some. Two filled orbitals that share one such state evenly count as one. The plane waves reach 430 eV, with the PAW files Ga_d_GW, In_d_GW, O_GW, Sr_sv and Zn_GW. The array folds host states near the conduction edge onto each other, and the dopant's self-consistent potential mixes them. The scattering potential is the root-mean-square matrix element between those that first become nearly level, about 1.51 eV from the edge and 0.73 Å⁻¹ apart, times the cell's volume. Where a second band is nearly level at the same wavevector, the mean includes the element with it too, which may be zero by symmetry. In the Born approximation the rate of scattering between them goes as its square. It isn't a mobility, and says nothing of scattering between other states. It's left out where the dopant mixes them strongly with further levels.", "known_error": "For 11 isovalent dopants in tetrahedral hosts and In₂O₃, HSE06's change of gap, with the lattice free, always had the measured sign, and a median error of 0.02 eV, or 18% (15 to 34% in the meta-GGAs). It missed our check on the differences between one host's dopants. In our tests on F in ZnO and Al in Si, a cutoff of 620 eV with finer grids moved the meta-GGAs' change of gap, Fermi level and mass by at most 1%. For Al in 54 atoms of Si, a finer k-mesh moved HSE06's by 3%, 1% and under 1%. The array's shape matters. For 147 dopants in two shapes of cell, scaled to one concentration, r²SCAN's change of gap differed by a median of 0.012 eV (28% of it), and for one in ten by over 0.04 eV, or more than its own size. ", "HSE06, a screened hybrid": {"k_mesh": "2×2×2, shifted off Γ", "spin": "It was run without spin.", "outcome": "It gives no free carriers.", "undoped_gap_eV": 2.995, "gap_change_eV": 0.144, "conduction_edge": {"shift_eV": 0.075, "weight_kept_percent": 95, "on_the_dopant_percent": 0.5}, "valence_edge": {"shift_eV": -0.069, "weight_kept_percent": 83, "on_the_dopant_percent": 0.6}, "gap_between_the_cell's_filled_and_empty_bands_at_the_k_points_run_eV": 3.138, "conduction_band_at_the_level_that_one_electron_for_each_dopant_would_reach": {"slope_over_the_undoped_band's": 1.0, "with_only_the_seven_nearest_put_down_to_the_array": 1.0, "with_the_array's_own_slowing": 0.99, "weight_kept_percent": 95, "on_the_dopant_percent": 0.4, "on_the_replaced_atom_when_undoped_percent": 0.9}, "scattering_potential_for_electrons_eV_ang3": 20.0}, "r²SCAN, a meta-GGA": {"k_mesh": "5×5×5, through Γ", "spin": "It was run without spin.", "outcome": "It gives no free carriers.", "undoped_gap_eV": 1.749, "gap_change_eV": 0.154, "conduction_edge": {"shift_eV": 0.081, "weight_kept_percent": 95, "on_the_dopant_percent": 0.5}, "valence_edge": {"shift_eV": -0.073, "weight_kept_percent": 84, "on_the_dopant_percent": 0.7}, "gap_between_the_cell's_filled_and_empty_bands_at_the_k_points_run_eV": 1.902, "conduction_band_at_the_level_that_one_electron_for_each_dopant_would_reach": {"slope_over_the_undoped_band's": 1.0, "with_only_the_seven_nearest_put_down_to_the_array": 0.99, "with_the_array's_own_slowing": 0.99, "weight_kept_percent": 95, "on_the_dopant_percent": 0.4, "on_the_replaced_atom_when_undoped_percent": 0.8}, "scattering_potential_for_electrons_eV_ang3": 22.0}, "TASK, a meta-GGA made for band gaps": {"k_mesh": "5×5×5, through Γ", "spin": "It was run without spin.", "outcome": "It gives no free carriers.", "undoped_gap_eV": 2.672, "gap_change_eV": 0.16, "conduction_edge": {"shift_eV": 0.086, "weight_kept_percent": 95, "on_the_dopant_percent": 0.4}, "valence_edge": {"shift_eV": -0.075, "weight_kept_percent": 85, "on_the_dopant_percent": 0.6}, "gap_between_the_cell's_filled_and_empty_bands_at_the_k_points_run_eV": 2.83, "conduction_band_at_the_level_that_one_electron_for_each_dopant_would_reach": {"slope_over_the_undoped_band's": 1.0, "with_only_the_seven_nearest_put_down_to_the_array": 1.0, "with_the_array's_own_slowing": 0.99, "weight_kept_percent": 95, "on_the_dopant_percent": 0.3, "on_the_replaced_atom_when_undoped_percent": 0.8}, "scattering_potential_for_electrons_eV_ang3": 29.0}, "LAK, a meta-GGA made for gaps and bonding": {"k_mesh": "5×5×5, through Γ", "spin": "It was run without spin.", "outcome": "It gives no free carriers.", "undoped_gap_eV": 1.981, "gap_change_eV": 0.155, "conduction_edge": {"shift_eV": 0.081, "weight_kept_percent": 95, "on_the_dopant_percent": 0.5}, "valence_edge": {"shift_eV": -0.074, "weight_kept_percent": 85, "on_the_dopant_percent": 0.7}, "gap_between_the_cell's_filled_and_empty_bands_at_the_k_points_run_eV": 2.136, "conduction_band_at_the_level_that_one_electron_for_each_dopant_would_reach": {"slope_over_the_undoped_band's": 0.99, "with_only_the_seven_nearest_put_down_to_the_array": 0.99, "with_the_array's_own_slowing": 0.99, "weight_kept_percent": 95, "on_the_dopant_percent": 0.4, "on_the_replaced_atom_when_undoped_percent": 0.9}, "scattering_potential_for_electrons_eV_ang3": 20.0}, "agreement": "The methods agree on the number of free carriers. At the undoped lattice the gap widens in HSE06, r²SCAN, TASK and LAK."}, "run_times": ["PBEsol relaxation of a doped cell in VASP, 6 runs (63 atoms): 312 to 1,136 s each on 8 vCPUs (AMD EPYC, Intel Xeon).", "r²SCAN relaxation of a doped cell in VASP, 2 runs (63 atoms): 2,707 to 4,481 s each on 32 vCPUs (AMD EPYC).", "r²SCAN stress of the doped cell in VASP (63 atoms): 3,640 s on 32 vCPUs (Intel Xeon).", "r²SCAN stress of the undoped cell in VASP (63 atoms): 3,792 s on 32 vCPUs (AMD EPYC).", "r²SCAN bands of the doped cell in VASP (63 atoms): 1,603 s on 32 vCPUs (Intel Xeon).", "r²SCAN bands of the undoped cell in VASP (63 atoms): 2,263 s on 32 vCPUs (AMD EPYC).", "TASK bands of the doped cell in VASP (63 atoms): 4,726 s on 32 vCPUs (AMD EPYC).", "TASK bands of the undoped cell in VASP (63 atoms): 4,301 s on 32 vCPUs (AMD EPYC).", "LAK bands of the doped cell in VASP (63 atoms): 2,507 s on 32 vCPUs (AMD EPYC).", "LAK bands of the undoped cell in VASP (63 atoms): 1,437 s on 32 vCPUs (Intel Xeon).", "HSE06 bands of the doped cell in VASP (63 atoms): 9,239 s on 32 vCPUs (Intel Xeon).", "HSE06 bands of the undoped cell in VASP (63 atoms): 5,249 s on 32 vCPUs (AMD EPYC)."]}